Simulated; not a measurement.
{"formula": "Y2IrAuC", "space_group": "P4/mmm", "property": "Mössbauer parameters", "of": {"nucleus": "193Ir"}, "method": {"name": "r²SCAN", "program": "dft", "known_error": "These runs use's own PAW data, which differ from the ground state's."}, "notes": ["Spin–orbit coupling is left out, which can move the gradients at and beside Ir and Au. In our tests it moved some heavy elements' by next to nothing, and Bi's in Bi₂Se₃ by over half."], "values": {"sites": {"Ir": {"isomer_shift_mm_per_s": 1.37, "quadrupole_splitting_mm_per_s": -10.52, "Vzz_1e21_V_per_m2": -68.2, "asymmetry": 0, "Vzz_axis": "along c (towards a neighbouring C)"}}}, "structure": {"cell": {"a": 5.007, "c": 3.836}, "sites": [["Y", "2e", 0, 0.5, 0.5], ["Ir", "1a", 0, 0, 0], ["Au", "1c", 0.5, 0.5, 0], ["C", "1b", 0, 0, 0.5]], "relaxed_in": "r²SCAN", "starting_structure": "a calculated one from the Open Quantum Materials Database"}, "ground_state": {"method": "r²SCAN", "program": "dft", "energy_above_hull_meV_per_atom": 0, "magnetic_order": "none"}, "notes_on_the_results": {"notes": ["The parameters are for atoms at rest. Velocities are for the γ ray of 73 keV. The splitting has the sign of eQVzz, for the ground level's tabulated quadrupole moment Q of +751 mb (Stone, IAEA, INDC(NDS)-0833, 2021).", "By Löwdin's projections in the DFT code, Ir's d orbitals hold 7.79 electrons, and dxy + dx²−y² − (dxz + dyz)/2 − dz² is +0.64, with z along the axis of Vzz. These counts move charge from anions to cations, so they compare only between sites with like neighbours, and to about 0.03 electron. A positive imbalance makes Vzz more positive, but uneven p orbitals, which aren't counted, often outweigh it.", "The isomer shift is against Ir metal, from the density at the nucleus by a straight line that is fitted to the measured shifts of 7 sites. So few sites make the known error itself unsure, and five of them are complex ions, which we calculated in salts of our own choice."]}, "run_times": {"this_property": ["r²SCAN single point with electric field gradients (5 atoms, 3,840 k-points): 52 s on 4 vCPUs (Intel Xeon).", "r²SCAN single point with electric field gradients on a coarser k-mesh as a check (5 atoms, 1,944 k-points): 14 s on 4 vCPUs (Intel Xeon).", "r²SCAN single point (5 atoms, 882 k-points): 9 s on 4 vCPUs (AMD EPYC).", "Together these used 5.0 vCPU-minutes."]}}